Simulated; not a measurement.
{"formula": "SrPdRhO6", "space_group": "P312", "property": "dielectric response", "method": {"name": "r²SCAN finite displacements for the vibrations and the Born charges, by forces and Berry phases, and HSE06 perturbation theory for the electronic permittivity, at 0 K, in its magnetic order", "program": "dft", "known_error": "In our tests of this method on magnetic insulators in which HSE06 gave a value, most of them with a U, the electronic permittivity was typically 5% from the measured one (12 crystals, whose mean errors reached 10%), and the static one typically 7% (15, many measured at room temperature, whose mean errors reached 21%), but no tested crystal had a moment on a 4d or 5d metal."}, "notes": ["Perturbation theory here doesn't take r²SCAN with spin, so the electronic permittivity is HSE06's, on the same structure.", "The indices and the reflectance, at normal incidence, hold well below the gap and above the vibrations, and the polarisability is by Clausius and Mossotti's relation. A single permittivity is a mean over directions, and the single index and the reflectance follow from the mean electronic permittivity. The principal indices are listed lowest first, and the birefringence is their spread.", "Tensors have x along a and y in the plane of a and b, and a Born tensor is that of the atom at its site's listed position, with a row for each direction of the field.", "The listed frequencies are harmonic, at Γ and transverse, with each degenerate set given once. Stability away from Γ wasn't calculated.", "The static permittivity is for a cell that keeps its shape, so it leaves out any part from a piezoelectric strain.", "The remaining notes are on the crystal's structure and ground state.", "r²SCAN can choose the wrong magnetic order, or give one to a crystal that really has none."], "caution": "Some of these results are doubtful; see the notes after them.", "structure": {"cell": {"a": 5.173, "c": 5.366}, "sites": [["Sr", "1a", 0, 0, 0], ["Pd", "1d", "1/3", "2/3", 0.5], ["Rh", "1f", "2/3", "1/3", 0.5], ["O", "6l", 0.3755, 0.0073, 0.6998]], "relaxed_in": "r²SCAN", "starting_structure": "a calculated one from the Alexandria database"}, "values": {"static_permittivity": 19.1, "electronic_permittivity": 10.6, "ionic_permittivity": 8.52, "refractive_index": 3.25, "principal_refractive_indices": [2.194, 3.669, 3.669], "birefringence": 1.475, "reflectance_below_the_gap": 0.281, "electronic_polarisability_Å3_per_formula_unit": 22.6, "static_permittivity_tensor": [[21.4, 0, 0], [0, 21.4, 0], [0, 0, 14.5]], "electronic_permittivity_tensor": [[13.5, 0, 0], [0, 13.5, 0], [0, 0, 4.81]], "born_charges_e": [{"site": "Sr", "mean": 3.05, "tensor": [[2.39, 0, 0], [0, 2.39, 0], [0, 0, 4.36]]}, {"site": "Pd", "mean": 3.86, "tensor": [[5.2, 0, 0], [0, 5.2, 0], [0, 0, 1.17]]}, {"site": "Rh", "mean": 5.28, "tensor": [[6.32, 0, 0], [0, 6.32, 0], [0, 0, 3.18]]}, {"site": "O", "mean": -2.03, "tensor": [[-1.19, 1.23, 0.26], [-0.61, -3.45, 1.29], [0.52, 0.29, -1.45]]}], "infrared_active_frequencies_cm-1": [110, 125, 207, 233, 244, 305, 318, 501, 515, 533, 540, 574, 592], "permittivity_that_each_adds": [2.75, 1.33, 0.0, 0.03, 0.09, 0.32, 0.0, 2.52, 0.02, 0.36, 0.27, 0.36, 0.46], "other_optical_frequencies_cm-1": [330, 575, 656], "highest_polar_longitudinal_frequency_cm-1": 642}, "ground_state": {"method": "r²SCAN", "program": "dft", "energy_above_hull_meV_per_atom": 72, "magnetic_order": "antiferromagnetic"}, "notes_on_the_results": {"notes": ["For one entry of the Born tensor of the site Pd, r²SCAN gives 5.20 e and HSE06 gives 7.85 e. So large a difference is rare in our runs, and either calculation's Born charges may be far off, as may any figure that rests on them.", "Of the 8.52 that the ions add to the mean permittivity, 2.75 comes from the vibration at 110 cm⁻¹ (kinetic energy 56% Sr and 37% O), 2.52 from that at 501 cm⁻¹ (90% O) and 1.33 from that at 125 cm⁻¹ (77% Sr). The polar vibrations' mean frequency, weighted by what each adds and taken over inverse squares, is 160 cm⁻¹.", "The lowest optical vibration's kinetic energy is 56% Sr and 37% O, and the highest one's 100% O.", "Where the gap without exact exchange is narrow or closed, as it is here, HSE06's electronic permittivity can be far off.", "Whether it has a gap depends on its magnetic state, since it is a metal in at least one other that was tried.", "A comparison in PBEsol, with a U of 3.5 eV on Rh, on the crystal relaxed again, gave no result. In PBEsol+U the least direct gap is only 0.22 eV, under our limit of 0.3 eV, below which the response to a field may not be converged. That relaxation, and any run in PBEsol with phonons or Berry phases, count in this record's times, but not in its values.", "The remaining notes are on the crystal's structure and ground state.", "Without a U, the gap in r²SCAN of a compound with moments on an open d shell can be several times too narrow.", "The ground state leaves out spin–orbit coupling, which is strong on Rh, and can change or remove the moments, and with them the order and any gap."]}, "run_times": {"this_property": ["r²SCAN finite-difference Γ-point phonons with their ground state (18 atoms, 196 k-points, spin-polarised): 7.1 min on 16 vCPUs (Intel Xeon).", "r²SCAN single point with Berry-phase polarisation, 10 runs (18 atoms, 196 k-points, spin-polarised): 13 s to 1.9 min each on 16 vCPUs (Intel Xeon), summing to 11 min.", "HSE06 single point (18 atoms, 48 k-points, spin-polarised): 69 s on 16 vCPUs (Intel Xeon).", "HSE06 DFPT permittivity and Born charges with their ground state (18 atoms, 48 k-points, further k-points of its own for the field's response, spin-polarised): 11 min on 32 vCPUs (Intel Xeon).", "PBEsol+U single point, 10 runs (18 atoms, spin-polarised): from 5 s (32 k-points, light settings) to 21 s (48 k-points) on 4 vCPUs (Intel Xeon), summing to 2.4 min.", "PBEsol+U search for the lowest filling of the orbitals, 2 runs (18 atoms, 12 k-points, spin-polarised, light settings): 5 to 9 s each on 4 vCPUs (Intel Xeon).", "PBEsol+U relaxation (18 atoms, 75 k-points, spin-polarised, 5 steps): 13 s on 16 vCPUs (Intel Xeon).", "PBEsol+U single point with band energies, 3 runs (18 atoms, 196 k-points, spin-polarised): from 17 s (bands at 22 k-points) to 25 s (bands at 87 k-points) on 16 vCPUs (Intel Xeon), summing to 65 s.", "Together these used 11 vCPU-hours."]}}